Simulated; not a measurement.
{"title": "On β-ZrF₄(100) with one added ZrF₄ unit, one Zr atom takes 4 I in exchange for the surface's halide", "sort": "ligand exchange", "process": "A model of a step in thermal atomic layer etching. Materials and reagents are varied systematically, so this pair needn't be a known or workable etch.", "surface": "β-ZrF₄(100) with one added ZrF₄ unit. The reacting atom is the added Zr. As prepared it has 6 F as neighbours, of which 2 F are terminal. But the starting surface here is a rebuilt form that a search found, 0.06 eV below the prepared one in r²SCAN+rVV10, in which the Zr atom has 6 F as neighbours.", "notation": "Each energy is that of its equation's right side less the left, so it's negative where energy is released. What isn't in square brackets is a gas.", "series": [{"series": "On fluorides and fluorinated surfaces, a metal atom takes 4 I in exchange for the surface's halide", "what_changes": "the surface", "here": "β-ZrF₄(100) with one added ZrF₄ unit"}, {"series": "On surfaces of ZrF₄, a metal atom takes 4 I in exchange for the surface's halide", "what_changes": "the face or the site", "here": "β-ZrF₄(100) with one added ZrF₄ unit"}, {"series": "On β-ZrF₄(100) with one added ZrF₄ unit, one Zr atom takes 4 of an anionic ligand in exchange for the surface's halide", "what_changes": "the ligand", "here": "I"}, {"series": "On β-ZrF₄(100) with one added ZrF₄ unit, one Zr atom takes one I after another", "what_changes": "their number", "here": 4}, {"series": "On fluorides and fluorinated surfaces, a metal atom takes as many I as its valence", "what_changes": "the surface", "here": "β-ZrF₄(100) with one added ZrF₄ unit"}], "method": {"slab": "The slab was cut from the crystal, at r²SCAN+rVV10's lattice, as a stoichiometric and nonpolar one whose ending the learned potential PET-MAD chose. Both its sides were relaxed in r²SCAN+rVV10 before its lowest atoms were held. One formula unit was then put on top, in the lowest place that the potential found, as a model of a rough surface. A search with that potential then led to a lower form of its top, which DFT confirmed and relaxed. For this record DFT relaxed all but the 54 held atoms of the slab's 165 (Zr₃₃F₁₃₂), in a periodic cell of 12.59 by 12.59 Å at 75° (1.54 nm²) that is 35 Å high.", "dft": "Plane-wave PAW DFT in our DFT code, with a cutoff of 570 eV (around which the plane waves fade out), the Γ point alone, Gaussian smearing of 0.02 eV and a dipole correction. Each gas is one molecule in a box, at the same cutoff. Structures were converged on r²SCAN+rVV10's own forces, to 0.03 eV/Å unless a doubt says otherwise, by our optimiser, in which a learned potential only chooses the next point. Each energy is then a single point with a search for lower electronic states, magnetic ones included. The values in HSE06-D3(BJ), rev-vdW-DF2, RPBE and ωB97M-V are such single points on r²SCAN+rVV10's structures, and not those methods' own minima or saddles. RPBE has no dispersion term, so can put a state that dispersion binds, as it does a large adsorbed molecule, far too high.", "search": "Each changed surface was searched with the potential PET-MAD-S 1.6, learned from r²SCAN without spin, with D3(BJ) added, in 432 to 480 relaxations from random starts, short hot dynamics, ligands placed anew and hops of anions. Only forms in which every ligand is whole and bonded to the reacting atom, and no other metal atom has moved by over 1.6 Å, were counted. Those counts include a deeper search, from new starts and with more moves of anions, for the surface with 3 I on its Zr atom and 3 F fewer, the surface with 4 I on its Zr atom and 4 F fewer and the surface without its Zr atom and 4 F. For the surface with 4 I on its Zr atom and 4 F fewer, DFT also relaxed a form that was found from another start, or on the matching slab of Hf. The vacancy was also searched without the limit on moves, which gained 0.1 eV at most. More starts were then made from these states' forms and their relatives' (with other ligands, or more or fewer, on this slab or a like one), and most were first relaxed and ranked with a second learned potential. Such a start led DFT to the given form of [the starting surface], [the surface with 3 I on its Zr atom and 3 F fewer] and [the surface with 4 I on its Zr atom and 4 F fewer]. This record's counts and times leave out that ranking, and the starts that weren't kept. Molecules' shapes and spins were searched with the learned potential OrbMol-v2. DFT relaxed the lowest one or few of each, and its own lowest is given. A lower form may exist.", "crystal": "The bulk crystal is ZrF₄ in the space group C2/c, relaxed in r²SCAN+rVV10, with a 3×3×4 mesh of k-points."}, "known_errors": ["This sort missed our check against the temperatures at which chlorosilanes and TiCl₄ begin to etch fluoride powders, which tests only an order. Over 17 cases, the energy of an atom's whole removal from one flat face in r²SCAN+rVV10 put 28 of 38 like pairs (74%) in the measured order, where the mark was 75% and chance gives 50%. Those cases rest on seven slabs, and no other ligand or sort of surface was tested.", "A search with twice the effort and another seed led DFT to a form of one of the changed surfaces over 0.1 eV lower in 11 of 46 repeated cases (by up to 1.33 eV). Those repeats were made without any deeper search. On halides, slabs with 1.5 to 2.1 times the atoms changed 12 cases' energies by 0.076 eV on average (2.1% of their mean size), and by at most 0.22. VASP, on the same structures and where it found the same total moments, changed 26 cases' energies by 0.035 eV on average (1.3% of their mean size), and by at most 0.18. A finer k-mesh changed 24 cases' energies by 0.007 eV on average (0.2% of their mean size), and by at most 0.08.", "With two or more ligands on the atom, one search alone can miss a far lower form. ", "Molecules and crystals passed our check of the changes between like cases, against measured or tabulated enthalpies, which include the vibrations that these energies lack. r²SCAN+rVV10's mean errors, with their shares of the enthalpies' mean size, were 0.17 eV (5%) for 19 sublimations of halides, 0.10 eV (9%) for 13 gaseous dimers and adducts, 0.31 eV (33%) for 9 gas reactions that each exchange two to four F for Cl (half of it from InF₃ alone) and 0.33 eV (35%) for 4 reactions that form gaseous acetylacetonates. In the first two groups its values mostly lie above the enthalpies. On r²SCAN+rVV10's structures the four shares were 4, 8, 50 and 52% in HSE06-D3(BJ); 11, 10, 39 and 46% in rev-vdW-DF2; 43, 42, 41 and 53% in RPBE; 4, 5, 35 and 24% in ωB97M-V.", "Energies are electronic ones, extrapolated to no smearing, with no zero-point, thermal or entropy terms and no spin–orbit coupling. They hold for this slab and coverage, and the slab's size wasn't varied for this case.", "These are differences between minima. No barrier was calculated, nor any decomposition of the ligands, and each gas is the one written molecule, though some would condense or form larger ones."], "values": [{"quantity": "energy to take up the last ligand from its acid", "definition": "[the surface with 3 I on its Zr atom and 3 F fewer] + HI → [the surface with 4 I on its Zr atom and 4 F fewer] + HF", "eV": {"r²SCAN+rVV10": 0.64, "HSE06-D3(BJ)": 0.33, "rev-vdW-DF2": 0.52, "RPBE": 0.17, "ωB97M-V": 0.66}, "agreement": "The 4 methods with dispersion agree on the sign, and span 0.33 eV, or 52% of r²SCAN+rVV10's value. RPBE, without dispersion, has the same sign as r²SCAN+rVV10."}, {"quantity": "energy for the atom to leave with its ligands", "definition": "[the surface with 4 I on its Zr atom and 4 F fewer] → [the surface without its Zr atom and 4 F] + ZrI₄", "eV": {"r²SCAN+rVV10": 1.43, "HSE06-D3(BJ)": 1.51, "rev-vdW-DF2": 0.99, "RPBE": -0.52, "ωB97M-V": 1.57}, "agreement": "The 4 methods with dispersion agree on the sign, and span 0.58 eV, or 41% of r²SCAN+rVV10's value. RPBE, without dispersion, has the opposite sign to r²SCAN+rVV10."}, {"quantity": "energy for the atom to leave as its plain halide", "definition": "[the starting surface] → [the surface without its Zr atom and 4 F] + ZrF₄", "eV": {"r²SCAN+rVV10": 2.1, "HSE06-D3(BJ)": 1.54, "rev-vdW-DF2": 1.21, "RPBE": -0.87, "ωB97M-V": 2.12}, "agreement": "The 4 methods with dispersion agree on the sign, and span 0.91 eV, or 43% of r²SCAN+rVV10's value. RPBE, without dispersion, has the opposite sign to r²SCAN+rVV10."}, {"quantity": "energy of the whole removal from this site", "definition": "[the starting surface] + 4 HI → [the surface without its Zr atom and 4 F] + ZrI₄ + 4 HF", "eV": {"r²SCAN+rVV10": 3.24, "HSE06-D3(BJ)": 2.28, "rev-vdW-DF2": 2.53, "RPBE": 0.53, "ωB97M-V": 3.5}, "agreement": "The 4 methods with dispersion agree on the sign, and span 1.22 eV, or 38% of r²SCAN+rVV10's value. RPBE, without dispersion, has the same sign as r²SCAN+rVV10."}, {"quantity": "energy of the whole removal from the bulk crystal", "definition": "[one Zr atom's share of the bulk crystal] + 4 HI → ZrI₄ + 4 HF", "eV": {"r²SCAN+rVV10": 3.73, "HSE06-D3(BJ)": 3.02, "rev-vdW-DF2": 3.21, "RPBE": 1.78, "ωB97M-V": 4.0}, "agreement": "The 4 methods with dispersion agree on the sign, and span 0.98 eV, or 26% of r²SCAN+rVV10's value. RPBE, without dispersion, has the same sign as r²SCAN+rVV10."}, {"quantity": "energy to take up the last ligand from another reagent", "definition": "[the surface with 3 I on its Zr atom and 3 F fewer] + SiI₄ → [the surface with 4 I on its Zr atom and 4 F fewer] + SiFI₃", "eV": {"r²SCAN+rVV10": 0.07, "HSE06-D3(BJ)": -0.04, "rev-vdW-DF2": 0.02, "RPBE": -0.32, "ωB97M-V": 0.09}, "agreement": "The 4 methods with dispersion disagree on the sign, and span 0.13 eV. RPBE, without dispersion, has the opposite sign to r²SCAN+rVV10."}, {"quantity": "energy of the whole removal from this site by that reagent", "definition": "[the starting surface] + 4 SiI₄ → [the surface without its Zr atom and 4 F] + ZrI₄ + 4 SiFI₃", "eV": {"r²SCAN+rVV10": 0.95, "HSE06-D3(BJ)": 0.78, "rev-vdW-DF2": 0.53, "RPBE": -1.4, "ωB97M-V": 1.2}, "agreement": "The 4 methods with dispersion agree on the sign, and span 0.67 eV, or 71% of r²SCAN+rVV10's value. RPBE, without dispersion, has the opposite sign to r²SCAN+rVV10."}], "notes": ["HSE06-D3(BJ), rev-vdW-DF2 and above all RPBE put the prepared surface below the rebuilt one, which shifts their values wherever only one side is rebuilt.", "In the search for the surface with 3 I on its Zr atom and 3 F fewer, the learned potential met a form 0.73 eV below the given one, in which a ligand broke up or bonded to another atom than a metal's, and which DFT didn't calculate. That potential is unreliable where electrons pass to such a metal: it put a hydride on ZrF₄ 2.2 eV lower with its H moved to an F, which in r²SCAN+rVV10 is 2.7 eV higher.", "With 3 I, a form with a ligand on a neighbouring atom may lie lower.", "With 3 I, 1 of the surface's own F has gone to a new site, and that state's energy includes this, on which the methods can differ much.", "In the search for the surface with 4 I on its Zr atom and 4 F fewer, the learned potential met a form 0.44 eV below the given one, in which a ligand broke up or bonded to another atom than a metal's, and which DFT didn't calculate. That potential is unreliable where electrons pass to such a metal: it put a hydride on ZrF₄ 2.2 eV lower with its H moved to an F, which in r²SCAN+rVV10 is 2.7 eV higher.", "With 4 I, a form with a ligand on a neighbouring atom may lie lower.", "With 4 I, the Zr atom has moved 3.7 Å from its place in the rebuilt surface, and is already partly removed."], "states": {"about": "All of these are r²SCAN+rVV10's, unless a key names another method. An atom's number is its place in the cell, and a bonded neighbour is any atom within about 1.3 times the sum of the covalent radii. A slab's gap and edges are those of the whole thin slab at its k-points, surface states and underside included, so they aren't the material's own. Where a molecule has no bound empty level, its LUMO is a state of its box. The dipole is the whole cell's, and is positive where its positive end is on top. Numbers differ from state to state. Positions are those of the reacting atom, its ligands and their bonded neighbours, or of the atoms around a vacancy, with the vacuum along +z.", "each": [{"state": "the starting surface", "formula": "Zr₃₃F₁₃₂", "other_starts_relaxed_by_dft_lie_higher_by_eV": [0.06], "bonded_neighbours_Å": {"Zr161": "F164 1.88, F146 2.00, F165 2.04, F162 2.07, F141 2.07, F163 2.08"}, "bonds_that_tie_it_to_the_surface_Å": {"Zr161": [2.0, 2.04, 2.07, 2.07, 2.08]}, "bader_charges_e": {"Zr161": 2.88}, "gap_eV": {"r²SCAN+rVV10": 5.35, "HSE06-D3(BJ)": 6.89}, "band_edges_from_the_vacuum_eV": {"r²SCAN+rVV10": {"highest_filled": -10.2, "lowest_empty": -4.84}, "HSE06-D3(BJ)": {"highest_filled": -11.37, "lowest_empty": -4.48}}, "dipole_e_Å": 0.36, "positions_Å": "F141 9.02 8.54 17.37; F146 10.94 7.50 18.76; Zr161 9.47 8.69 19.39; F162 7.69 9.72 19.18; F163 10.50 10.39 18.79; F164 9.75 8.88 21.24; F165 8.31 7.00 19.41"}, {"state": "the surface with 3 I on its Zr atom and 3 F fewer", "formula": "Zr₃₃I₃F₁₂₉", "other_starts_relaxed_by_dft_lie_higher_by_eV": [0.05, 0.24], "bonded_neighbours_Å": {"Zr160": "F146 2.05, F141 2.11, F162 2.16, I165 2.70, I163 2.73, I164 2.98"}, "bonds_that_tie_it_to_the_surface_Å": {"Zr160": [2.05, 2.11, 2.16]}, "ligands'_bonds_to_metal_atoms_Å": ["I: I163–Zr160 2.73", "I: I164–Zr26 2.96, I164–Zr160 2.98", "I: I165–Zr160 2.70"], "rise_from_its_starting_place_Å": 0.67, "bader_charges_e": {"Zr160": 2.4, "I163": -0.49, "I164": -0.5, "I165": -0.45, "sum over the ligands": -1.44}, "gap_eV": {"r²SCAN+rVV10": 1.93, "HSE06-D3(BJ)": 2.69}, "dipole_e_Å": 0.2}, {"state": "the surface with 4 I on its Zr atom and 4 F fewer", "formula": "Zr₃₃I₄F₁₂₈", "other_starts_relaxed_by_dft_lie_higher_by_eV": [0.13, 0.29, 0.29], "bonded_neighbours_Å": {"Zr160": "F148 2.22, F144 2.28, I165 2.70, I162 2.71, I164 2.71, I163 3.14"}, "bonds_that_tie_it_to_the_surface_Å": {"Zr160": [2.22, 2.28]}, "ligands'_bonds_to_metal_atoms_Å": ["I: I162–Zr160 2.71", "I: I163–Zr30 2.99, I163–Zr160 3.14", "I: I164–Zr160 2.71", "I: I165–Zr160 2.70"], "rise_from_its_starting_place_Å": 1.54, "bader_charges_e": {"Zr160": 2.17, "I162": -0.47, "I163": -0.55, "I164": -0.45, "I165": -0.46, "sum over the ligands": -1.94}, "gap_eV": {"r²SCAN+rVV10": 1.7, "HSE06-D3(BJ)": 2.43}, "band_edges_from_the_vacuum_eV": {"r²SCAN+rVV10": {"highest_filled": -7.04, "lowest_empty": -5.34}, "HSE06-D3(BJ)": {"highest_filled": -7.43, "lowest_empty": -5.01}}, "dipole_e_Å": -0.05, "positions_Å": "Zr30 7.35 5.79 17.95; F144 11.40 4.36 19.52; F148 12.40 6.96 19.01; Zr160 11.64 6.14 20.93; I162 9.84 4.92 22.54; I163 9.24 7.55 19.46; I164 13.98 4.96 21.58; I165 12.02 8.54 22.10"}, {"state": "HI", "formula": "HI", "bonded_neighbours_Å": {"H1": "I2 1.61"}, "bader_charges_e": {"H1": -0.06, "I2": 0.06}}, {"state": "HF", "formula": "HF", "bonded_neighbours_Å": {"H1": "F2 0.92"}, "bader_charges_e": {"H1": 0.72, "F2": -0.72}}, {"state": "the surface without its Zr atom and 4 F", "formula": "Zr₃₂F₁₂₈", "other_starts_relaxed_by_dft_lie_higher_by_eV": [0.28], "bonded_neighbours_Å": {"F141": "Zr21 1.88", "F160": "Zr23 1.87", "Zr21": "F141 1.88, F142 1.91, F114 2.12, F111 2.14, F127 2.17, F110 2.21, F128 2.25", "Zr30": "F147 1.87, F128 2.02, F117 2.04, F134 2.04, F139 2.05, F109 2.12", "Zr26": "F148 1.87, F118 2.07, F122 2.08, F120 2.08, F125 2.10, F126 2.15, F121 2.20", "Zr22": "8 F at 2.07 to 2.14"}, "gap_eV": {"r²SCAN+rVV10": 5.56, "HSE06-D3(BJ)": 7.06}, "dipole_e_Å": 0.02, "positions_Å": "Zr21 5.99 9.62 17.95; Zr22 8.85 8.41 15.14; Zr26 12.36 7.21 17.04; Zr30 7.30 5.73 17.91; F141 6.92 10.15 19.50; F160 11.33 11.30 18.92"}, {"state": "ZrI₄", "formula": "ZrI₄", "bonded_neighbours_Å": {"Zr1": "I3 2.69, I4 2.69, I2 2.69, I5 2.69"}, "bader_charges_e": {"Zr1": 1.96, "I2": -0.49, "I3": -0.49, "I4": -0.49, "I5": -0.49}, "homo_lumo_gap_eV": {"r²SCAN+rVV10": 3.51, "HSE06-D3(BJ)": 4.13}, "positions_Å": "Zr1 8.56 8.51 8.13; I2 8.72 9.57 10.59; I3 9.53 6.01 8.17; I4 9.99 10.00 6.41; I5 5.99 8.46 7.34"}, {"state": "ZrF₄", "formula": "ZrF₄", "bonded_neighbours_Å": {"Zr1": "F5 1.90, F3 1.90, F2 1.90, F4 1.90"}, "bader_charges_e": {"Zr1": 2.75, "F5": -0.69}}, {"state": "SiI₄", "formula": "SiI₄", "bonded_neighbours_Å": {"Si1": "I5 2.44, I3 2.44, I2 2.44, I4 2.44"}, "bader_charges_e": {"Si1": 2.04, "I5": -0.51}}, {"state": "SiFI₃", "formula": "SiI₃F", "bonded_neighbours_Å": {"Si1": "F2 1.58, I5 2.42, I3 2.42, I4 2.42"}, "bader_charges_e": {"Si1": 2.5, "F2": -0.87, "I5": -0.54}}]}, "run_times": ["r²SCAN+rVV10 relaxation in our DFT code, with the learned potential PET-MAD choosing the steps, 17 runs (160 to 165 atoms): 61 to 808 s each on 16 vCPUs (AMD EPYC, AMD EPYC 9755, Intel Xeon, Intel Xeon 6975P-C).", "r²SCAN+rVV10 single point in our DFT code, with a search for lower electronic states, 17 runs (160 to 165 atoms): 142 to 615 s each on 16 vCPUs (AMD EPYC, AMD EPYC 9755, Intel Xeon, Intel Xeon 6975P-C).", "search for low forms with the learned potential PET-MAD and D3(BJ), 11 runs (160 to 165 atoms): 2,385 to 5,808 s each on 16 vCPUs (AMD EPYC, Intel Xeon).", "search for low forms with the learned potential PET-MAD and D3(BJ) (165 atoms): 3,458 s on 32 vCPUs (AMD EPYC).", "rev-vdW-DF2 single point in our DFT code, with a search for lower electronic states, 5 runs (160 to 165 atoms): 96 to 229 s each on 16 vCPUs (AMD EPYC, AMD EPYC 9755).", "RPBE single point in our DFT code, with a search for lower electronic states, 5 runs (160 to 165 atoms): 77 to 146 s each on 16 vCPUs (AMD EPYC, AMD EPYC 9755).", "HSE06-D3(BJ) single point in our DFT code, with a search for lower electronic states, 3 runs (165 atoms): 23 to 24 s each on one H100.", "ωB97M-V single point in our DFT code, with a search for lower electronic states, 3 runs (165 atoms): 71 to 79 s each on one H100.", "search for a molecule's low forms with the learned potential OrbMol-v2, 6 runs (2 to 5 atoms): 7 to 16 s each on 8 vCPUs (AMD EPYC, Intel Xeon).", "r²SCAN+rVV10 relaxation of a molecule in our DFT code, with the learned potential OrbMol-v2 choosing the steps, 6 runs (2 to 5 atoms): 12 to 30 s each on 16 vCPUs (AMD EPYC, Intel Xeon).", "r²SCAN+rVV10 single point of a molecule in our DFT code, with a search for lower electronic states, 6 runs (2 to 5 atoms): 32 to 104 s each on 8 vCPUs (AMD EPYC, AMD EPYC 9755).", "rev-vdW-DF2 single point of a molecule in our DFT code, with a search for lower electronic states, 6 runs (2 to 5 atoms): 18 to 67 s each on 8 vCPUs (AMD EPYC, AMD EPYC 9755).", "RPBE single point of a molecule in our DFT code, with a search for lower electronic states, 6 runs (2 to 5 atoms): 9 to 25 s each on 8 vCPUs (AMD EPYC, AMD EPYC 9755).", "HSE06-D3(BJ) single point of a molecule in our DFT code, with a search for lower electronic states, 2 runs (2 atoms): 19 to 23 s each on 8 vCPUs (AMD EPYC).", "ωB97M-V single point of a molecule in our DFT code, with a search for lower electronic states, 2 runs (2 atoms): 66 to 90 s each on 8 vCPUs (AMD EPYC).", "HSE06-D3(BJ) single point in our DFT code, with a search for lower electronic states, 2 runs (160 atoms): 21 to 22 s each on one H200.", "ωB97M-V single point in our DFT code, with a search for lower electronic states, 2 runs (160 atoms): 59 to 61 s each on one H200.", "HSE06-D3(BJ) single point of a molecule in our DFT code, with a search for lower electronic states (5 atoms): 71 s on 16 vCPUs (Intel Xeon).", "ωB97M-V single point of a molecule in our DFT code, with a search for lower electronic states (5 atoms): 84 s on 16 vCPUs (AMD EPYC).", "HSE06-D3(BJ) single point of a molecule in our DFT code, with a search for lower electronic states, 3 runs (5 atoms): 11 to 17 s each on one H200.", "ωB97M-V single point of a molecule in our DFT code, with a search for lower electronic states, 3 runs (5 atoms): 14 to 20 s each on one H200.", "r²SCAN+rVV10 single point of the bulk crystal in our DFT code, with a search for lower electronic states (30 atoms): 18 s on 16 vCPUs (AMD EPYC).", "rev-vdW-DF2 single point of the bulk crystal in our DFT code, with a search for lower electronic states (30 atoms): 11 s on 16 vCPUs (AMD EPYC).", "RPBE single point of the bulk crystal in our DFT code, with a search for lower electronic states (30 atoms): 10 s on 16 vCPUs (AMD EPYC).", "HSE06-D3(BJ) single point of the bulk crystal in our DFT code, with a search for lower electronic states (30 atoms): 23 s on one H200.", "ωB97M-V single point of the bulk crystal in our DFT code, with a search for lower electronic states (30 atoms): 36 s on one H200."]}